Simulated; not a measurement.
{"formula": "GdCl3", "space_group": "P6_3/m", "property": "magnetocrystalline anisotropy and orbital moments", "method": {"name": "r²SCAN with spin–orbit coupling, in the projected form, by second variation, and then self-consistently", "program": "dft", "known_error": "On insulators of Gd and Eu in our tests, the results that passed our checks missed the measured anisotropy by up to 0.4 meV for each such atom. r²SCAN has no unique form for spins that can tilt. On 60 random magnets with small cells, in the DFT code but with older PAW data and coarser k-meshes, the spin–orbit part in its multicollinear form, which we trust less, differed from the projected form's by a median of 21%, and had the other sign for 6."}, "notes": ["These values belong to the calculated collinear order, which may well not be the real one, and another order would have others.", "A half-filled f shell has next to no orbital moment, so its own anisotropy is small. In our tests on gadolinium and on compounds of it and of europium, the results that passed our checks missed the measured anisotropy by up to 0.4 meV for each such atom in insulators, in r²SCAN, and by up to 1.8 in metals, in PBEsol.", "The anisotropy is for 0 K, and includes the dipolar energy. We haven't tested the orbital moments against measurements.", "The remaining notes are on the crystal's structure and ground state.", "The gap of a halide in r²SCAN is typically 25 to 35% too narrow, by our tests.", "r²SCAN can choose the wrong magnetic order, or give one to a crystal that really has none."], "caution": "Some of these results are doubtful; see the notes after them.", "values": {"anisotropy_constant_MJ_per_m3": -0.082, "anisotropy_energy_meV_per_magnetic_atom": -0.05, "easy_plane_at_right_angles_to": "c", "direction_is_clear_of_the_known_error": false, "spin_magnetisation_T": 0.83, "orbital_moments_μB": {"spins along c": {"Gd": 0.015}, "spins along a": {"Gd": 0.016}}}, "measured": ["Measured: saturation magnetisation 0.845 T (maximum (low-temperature limit) value).", "Measured: saturation magnetisation 0.845 T (extrapolated to 0 K)."], "structure": {"cell": {"a": 7.447, "c": 4.09}, "sites": [["Gd", "2c", "1/3", "2/3", 0.25], ["Cl", "6h", 0.392, 0.0893, 0.25]], "relaxed_in": "r²SCAN", "starting_structure": "a measured one from the Crystallography Open Database"}, "ground_state": {"method": "r²SCAN", "program": "dft", "energy_above_hull_meV_per_atom": 0, "magnetic_order": "ferromagnetic", "kind_of_order_is_decided_in_this_method": false}, "notes_on_the_results": {"notes": ["Spin–orbit coupling is added to the collinear state by second variation, and then self-consistently. In r²SCAN the spin moments within atomic spheres are Gd 6.98 μB. Without spin–orbit coupling, and on a rough k-mesh, the gap is about 3.4 eV. With the coupling, the narrowest in the self-consistent runs is 3.16 eV.", "The spins come out lying in the plane at right angles to c. Along c they cost 0.050 meV per magnetic atom more, so K = −0.082 MJ/m³. K is less than semilocal functionals can miss by for half-filled f shells, so which direction is easier isn't settled.", "In meV per magnetic atom, the energy along a less that along c is made of −0.118 from spin–orbit coupling in second variation, +0.004 from making it self-consistent and +0.064 from the dipolar fields between the atoms (without a sample's shape). Half the change in each element's spin–orbit energy is Gd −0.093, Cl −0.016. That splits what two elements cause together equally between them, and would add up to the first part if second order were exact.", "Orbital moments are means over a site's atoms, projected on orthogonalised (Löwdin) atomic orbitals, in second variation, and positive where parallel to the atom's spin.", "The anisotropy field 2|K|/M would be 0.248 T, but no field, magnetic hardness or energy product is given as a value, since K's sign isn't settled.", "The dipolar part is summed over the spin density of the run without spin–orbit coupling. It leaves out each atom's field on itself, taking an atom to be all the points that lie nearest to it.", "In its projected form, r²SCAN sees the spin density only along the direction that is being tested, so a tilt of the spins away from that direction has no exchange field.", "The finest k-mesh has 432 points, with a smearing of 0.05 eV. The directions are compared by their free energies at that smearing. The PAW data and the cutoff, of 429 eV, are the defaults of the DFT code.", "The remaining notes are on the crystal's structure and ground state.", "The magnetic order is undecided, since the lowest states are too close to rank with confidence.", "The gap depends on the order: in r²SCAN and on the same k-points, another state, with opposed spins and no net moment, has a gap that is 0.06 eV wider."]}, "run_times": {"this_property": ["r²SCAN single point (8 atoms, 54 k-points, spin-polarised): 6 s on 8 vCPUs (Intel Xeon).", "NumPy and SciPy, dipolar sum over the spin density: 3 s on 8 vCPUs (Intel Xeon).", "r²SCAN single point with force-theorem magnetic anisotropy, continued from the converged state (8 atoms, 54 k-points, 432-point k-mesh for the non-self-consistent bands, spin-polarised): 35 s on 8 vCPUs (Intel Xeon).", "r²SCAN+SOC single point, 2 runs (8 atoms, 432 k-points, non-collinear): 33 to 82 s each on 8 vCPUs (Intel Xeon).", "Together these used 21 vCPU-minutes."]}}